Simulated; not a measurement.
{"series": "Gases splitting across Hf–O in amorphous HfO₂", "what_changes": "the gas", "about": "These values are gathered from the members' own records, and the series may have further members that aren't given here. A pair of members is compared in the methods that have both. The methods disagree on it if two put it in opposite orders, each by more than any stated margin, and it's otherwise too close to tell if one is within that margin. Signs are counted likewise. A percentage is null where the mean size is within the margin. Agreement between methods doesn't show that they're right.", "quantities": [{"quantity": "the lowest top over the free gas, in eV", "methods_and_checks": ["Plane-wave PAW DFT in VASP 6.6.1, at Γ, in periodic amorphous cells with no surface, which a learned potential quenched or annealed and DFT relaxed. The learned potential PET-MAD searched the bonds, and r²SCAN+rVV10 repeated a few. The other methods are single points at its structures. A molecule H–Y splits across a bond M–X, to give M–Y and X–H. It reacts, with no second one to help it, and energies have no zero-point term. A top is a path's highest saddle, and its barrier counts from the lowest minimum found before it, inside the film. A lowest value is among the few bonds that DFT repeated, and a typical one is a mean over about three near the potential's median. Energies over the free gas include the strain of making room in a cell of fixed volume, which a surface would spare, and which can outweigh the bonds' own energies in a dense film or for a large molecule. At a metal, Y usually ends among several cations, of which M is only one and needn't be the nearest, so a film's different bonds can give much the same products. In a silicate X may have no second Si, so that the reaction there cuts no bridge between two Si. These reactions missed our thin check against measurements: the lowest energies of reaction were about 1.1 eV (530%) too low, the measured ones lay between our lowest and typical ones, and one of three orders was wrong. In small molecules all four functionals put such tops about 0.2 eV (15%) under CCSD(T)'s, so their agreement doesn't bound the error. A typical value is also unsure by about 0.2 eV (11 to 27%), from the choice of bonds. In films with a metal, a harder search moved values by up to 0.4 eV (about half their size), and a large molecule's typical ones by far more."], "members": [{"member": "H₂", "note": "M and X stay bonded. The path's stretches weren't all joined by saddles' own descents, so it may have a further hump.", "r²SCAN+rVV10": 0.6, "r²SCAN": 0.74, "rev-vdW-DF2": 0.7}, {"member": "NH₃", "note": "M and X stay bonded.", "r²SCAN+rVV10": 0.02, "r²SCAN": 0.39, "rev-vdW-DF2": 0.26, "PBE0-D3(BJ)": 0.0}, {"member": "H₂O", "note": "By the potential, the molecule splits at another bond first at 5 of 24 random bonds, so it may have easier ways to react. M and X stay bonded.", "r²SCAN+rVV10": -1.12, "r²SCAN": -0.82, "rev-vdW-DF2": -0.88, "PBE0-D3(BJ)": -0.99}, {"member": "CH₃OH", "note": "Of the 6 bonds studied, the molecule falls apart from a start with the bond already open at 1, splits at another bond first at 1 and falls apart with no barrier once it's put there at 1. The lowest start from which it falls apart lies about 0.6 eV over the free gas, in r²SCAN+rVV10. By the potential, the molecule splits at another bond first at 12 of 24 random bonds, so it may have easier ways to react."}, {"member": "HF", "note": "Of the 5 bonds studied, the molecule splits at another bond first at 3 and falls apart with no barrier once it's put there at 2. The lowest start with no barrier lies about 0.7 eV under the free gas, in r²SCAN+rVV10. By the potential, the molecule splits at another bond first at 11 of 24 random bonds, so it may have easier ways to react."}, {"member": "H₂S", "note": "Of the 5 bonds studied, the molecule falls apart with no barrier once it's put there at 2. The lowest start with no barrier lies about 3.9 eV over the free gas, in r²SCAN+rVV10. M and X stay bonded. The path's own end is only 0.09 eV under its top, so the way on to the products' lowest form may pass higher.", "r²SCAN+rVV10": 1.21, "r²SCAN": 1.69, "rev-vdW-DF2": 1.37, "PBE0-D3(BJ)": 1.03}, {"member": "HCl", "note": "Of the 5 bonds studied, the molecule falls apart from a start with the bond already open at 1 and falls apart with no barrier once it's put there at 4. The lowest start from which it falls apart lies about 0.4 eV over the free gas, in r²SCAN+rVV10. By the potential, the molecule splits at another bond first at 6 of 24 random bonds, so it may have easier ways to react."}, {"member": "HBr", "note": "Of the 7 bonds studied, the molecule falls apart from a start with the bond already open at 3, splits at another bond first at 2 and falls apart with no barrier once it's put there at 2. The lowest start from which it falls apart lies about 0.9 eV over the free gas, in r²SCAN+rVV10. By the potential, the molecule splits at another bond first at 6 of 24 random bonds, so it may have easier ways to react."}]}, {"quantity": "the barrier at the bond with the lowest top, in eV", "methods_and_checks": ["Plane-wave PAW DFT in VASP 6.6.1, at Γ, in periodic amorphous cells with no surface, which a learned potential quenched or annealed and DFT relaxed. The learned potential PET-MAD searched the bonds, and r²SCAN+rVV10 repeated a few. The other methods are single points at its structures. A molecule H–Y splits across a bond M–X, to give M–Y and X–H. It reacts, with no second one to help it, and energies have no zero-point term. A top is a path's highest saddle, and its barrier counts from the lowest minimum found before it, inside the film. A lowest value is among the few bonds that DFT repeated, and a typical one is a mean over about three near the potential's median. Energies over the free gas include the strain of making room in a cell of fixed volume, which a surface would spare, and which can outweigh the bonds' own energies in a dense film or for a large molecule. At a metal, Y usually ends among several cations, of which M is only one and needn't be the nearest, so a film's different bonds can give much the same products. In a silicate X may have no second Si, so that the reaction there cuts no bridge between two Si. These reactions missed our thin check against measurements: the lowest energies of reaction were about 1.1 eV (530%) too low, the measured ones lay between our lowest and typical ones, and one of three orders was wrong. In small molecules all four functionals put such tops about 0.2 eV (15%) under CCSD(T)'s, so their agreement doesn't bound the error. A typical value is also unsure by about 0.2 eV (11 to 27%), from the choice of bonds. In films with a metal, a harder search moved values by up to 0.4 eV (about half their size), and a large molecule's typical ones by far more."], "members": [{"member": "H₂", "note": "M and X stay bonded. The path's stretches weren't all joined by saddles' own descents, so it may have a further hump.", "r²SCAN+rVV10": 0.65, "r²SCAN": 0.65, "rev-vdW-DF2": 0.67, "PBE0-D3(BJ)": 0.64}, {"member": "NH₃", "note": "M and X stay bonded.", "r²SCAN+rVV10": 0.71, "r²SCAN": 0.72, "rev-vdW-DF2": 0.72, "PBE0-D3(BJ)": 0.71}, {"member": "H₂O", "note": "By the potential, the molecule splits at another bond first at 5 of 24 random bonds, so it may have easier ways to react. M and X stay bonded.", "r²SCAN+rVV10": 0.21, "r²SCAN": 0.21, "rev-vdW-DF2": 0.21, "PBE0-D3(BJ)": 0.2}, {"member": "CH₃OH", "note": "Of the 6 bonds studied, the molecule falls apart from a start with the bond already open at 1, splits at another bond first at 1 and falls apart with no barrier once it's put there at 1. By the potential, the molecule splits at another bond first at 12 of 24 random bonds, so it may have easier ways to react."}, {"member": "HF", "note": "Of the 5 bonds studied, the molecule splits at another bond first at 3 and falls apart with no barrier once it's put there at 2. By the potential, the molecule splits at another bond first at 11 of 24 random bonds, so it may have easier ways to react."}, {"member": "H₂S", "note": "Of the 5 bonds studied, the molecule falls apart with no barrier once it's put there at 2. M and X stay bonded. The path's own end is only 0.09 eV under its top, so the way on to the products' lowest form may pass higher.", "r²SCAN+rVV10": 0.88, "r²SCAN": 0.87, "rev-vdW-DF2": 0.9, "PBE0-D3(BJ)": 0.87}, {"member": "HCl", "note": "Of the 5 bonds studied, the molecule falls apart from a start with the bond already open at 1 and falls apart with no barrier once it's put there at 4. By the potential, the molecule splits at another bond first at 6 of 24 random bonds, so it may have easier ways to react."}, {"member": "HBr", "note": "Of the 7 bonds studied, the molecule falls apart from a start with the bond already open at 3, splits at another bond first at 2 and falls apart with no barrier once it's put there at 2. By the potential, the molecule splits at another bond first at 6 of 24 random bonds, so it may have easier ways to react."}], "agreement": {"margin": 0.1, "all methods": {"on_each_member's_sign": {"agree": 4, "disagree": 0}, "on_each_pair's_order": {"agree": 5, "disagree": 0, "too_close_to_tell": 1}}, "r²SCAN against r²SCAN+rVV10": {"on_each_member's_sign": {"agree": 4, "disagree": 0}, "on_each_pair's_order": {"agree": 5, "disagree": 0, "too_close_to_tell": 1}, "mean_difference": 0.0, "mean_absolute_difference_as_percent_of_the_mean_size": 0.8, "mean_absolute_difference_in_changes_between_members_as_percent_of_their_mean_size": 2.9}, "rev-vdW-DF2 against r²SCAN+rVV10": {"on_each_member's_sign": {"agree": 4, "disagree": 0}, "on_each_pair's_order": {"agree": 5, "disagree": 0, "too_close_to_tell": 1}, "mean_difference": 0.0125, "mean_absolute_difference_as_percent_of_the_mean_size": 2.0, "mean_absolute_difference_in_changes_between_members_as_percent_of_their_mean_size": 3.4}, "PBE0-D3(BJ) against r²SCAN+rVV10": {"on_each_member's_sign": {"agree": 4, "disagree": 0}, "on_each_pair's_order": {"agree": 5, "disagree": 0, "too_close_to_tell": 1}, "mean_difference": -0.0075, "mean_absolute_difference_as_percent_of_the_mean_size": 1.2, "mean_absolute_difference_in_changes_between_members_as_percent_of_their_mean_size": 1.4}}}, {"quantity": "the lowest energy of reaction, in eV", "methods_and_checks": ["Plane-wave PAW DFT in VASP 6.6.1, at Γ, in periodic amorphous cells with no surface, which a learned potential quenched or annealed and DFT relaxed. The learned potential PET-MAD searched the bonds, and r²SCAN+rVV10 repeated a few. The other methods are single points at its structures. A molecule H–Y splits across a bond M–X, to give M–Y and X–H. It reacts, with no second one to help it, and energies have no zero-point term. A top is a path's highest saddle, and its barrier counts from the lowest minimum found before it, inside the film. A lowest value is among the few bonds that DFT repeated, and a typical one is a mean over about three near the potential's median. Energies over the free gas include the strain of making room in a cell of fixed volume, which a surface would spare, and which can outweigh the bonds' own energies in a dense film or for a large molecule. At a metal, Y usually ends among several cations, of which M is only one and needn't be the nearest, so a film's different bonds can give much the same products. In a silicate X may have no second Si, so that the reaction there cuts no bridge between two Si. These reactions missed our thin check against measurements: the lowest energies of reaction were about 1.1 eV (530%) too low, the measured ones lay between our lowest and typical ones, and one of three orders was wrong. In small molecules all four functionals put such tops about 0.2 eV (15%) under CCSD(T)'s, so their agreement doesn't bound the error. A typical value is also unsure by about 0.2 eV (11 to 27%), from the choice of bonds. In films with a metal, a harder search moved values by up to 0.4 eV (about half their size), and a large molecule's typical ones by far more."], "members": [{"member": "H₂", "note": "M and X stay bonded.", "r²SCAN+rVV10": 0.14, "r²SCAN": 0.29, "rev-vdW-DF2": 0.22, "PBE0-D3(BJ)": 0.01}, {"member": "NH₃", "note": "M and X stay bonded.", "r²SCAN+rVV10": -0.46, "r²SCAN": -0.1, "rev-vdW-DF2": -0.18, "PBE0-D3(BJ)": -0.54}, {"member": "H₂O", "note": "M and X stay bonded.", "r²SCAN+rVV10": -1.42, "r²SCAN": -1.12, "rev-vdW-DF2": -1.09, "PBE0-D3(BJ)": -1.35}, {"member": "CH₃OH", "note": "M and X stay bonded.", "r²SCAN+rVV10": -0.39, "r²SCAN": 0.2, "rev-vdW-DF2": 0.04, "PBE0-D3(BJ)": -0.39}, {"member": "HF", "note": "M and X stay bonded.", "r²SCAN+rVV10": -1.73, "r²SCAN": -1.51, "rev-vdW-DF2": -1.38, "PBE0-D3(BJ)": -1.54}, {"member": "H₂S", "note": "M and X stay bonded.", "r²SCAN+rVV10": 0.03, "r²SCAN": 0.53, "rev-vdW-DF2": 0.22, "PBE0-D3(BJ)": -0.13}, {"member": "HCl", "note": "M and X stay bonded.", "r²SCAN+rVV10": -0.67, "r²SCAN": -0.25, "rev-vdW-DF2": -0.41, "PBE0-D3(BJ)": -0.74}, {"member": "HBr", "r²SCAN+rVV10": -0.26, "r²SCAN": 0.22, "rev-vdW-DF2": 0.1, "PBE0-D3(BJ)": -0.51}], "agreement": {"margin": 0.1, "all methods": {"on_each_member's_sign": {"agree": 3, "disagree": 3, "too_close_to_tell": 2}, "on_each_pair's_order": {"agree": 22, "disagree": 2, "too_close_to_tell": 4}}, "r²SCAN against r²SCAN+rVV10": {"on_each_member's_sign": {"agree": 4, "disagree": 2, "too_close_to_tell": 2}, "on_each_pair's_order": {"agree": 23, "disagree": 1, "too_close_to_tell": 4}, "mean_difference": 0.378, "mean_absolute_difference_as_percent_of_the_mean_size": 59.2, "mean_absolute_difference_in_changes_between_members_as_percent_of_their_mean_size": 23.5}, "rev-vdW-DF2 against r²SCAN+rVV10": {"on_each_member's_sign": {"agree": 5, "disagree": 0, "too_close_to_tell": 3}, "on_each_pair's_order": {"agree": 25, "disagree": 0, "too_close_to_tell": 3}, "mean_difference": 0.285, "mean_absolute_difference_as_percent_of_the_mean_size": 44.7, "mean_absolute_difference_in_changes_between_members_as_percent_of_their_mean_size": 16.7}, "PBE0-D3(BJ) against r²SCAN+rVV10": {"on_each_member's_sign": {"agree": 6, "disagree": 0, "too_close_to_tell": 2}, "on_each_pair's_order": {"agree": 25, "disagree": 1, "too_close_to_tell": 2}, "mean_difference": -0.0538, "mean_absolute_difference_as_percent_of_the_mean_size": 18.6, "mean_absolute_difference_in_changes_between_members_as_percent_of_their_mean_size": 21.4}}}, {"quantity": "a typical top over the free gas, in eV", "methods_and_checks": ["Plane-wave PAW DFT in VASP 6.6.1, at Γ, in periodic amorphous cells with no surface, which a learned potential quenched or annealed and DFT relaxed. The learned potential PET-MAD searched the bonds, and r²SCAN+rVV10 repeated a few. The other methods are single points at its structures. A molecule H–Y splits across a bond M–X, to give M–Y and X–H. It reacts, with no second one to help it, and energies have no zero-point term. A top is a path's highest saddle, and its barrier counts from the lowest minimum found before it, inside the film. A lowest value is among the few bonds that DFT repeated, and a typical one is a mean over about three near the potential's median. Energies over the free gas include the strain of making room in a cell of fixed volume, which a surface would spare, and which can outweigh the bonds' own energies in a dense film or for a large molecule. At a metal, Y usually ends among several cations, of which M is only one and needn't be the nearest, so a film's different bonds can give much the same products. In a silicate X may have no second Si, so that the reaction there cuts no bridge between two Si. These reactions missed our thin check against measurements: the lowest energies of reaction were about 1.1 eV (530%) too low, the measured ones lay between our lowest and typical ones, and one of three orders was wrong. In small molecules all four functionals put such tops about 0.2 eV (15%) under CCSD(T)'s, so their agreement doesn't bound the error. A typical value is also unsure by about 0.2 eV (11 to 27%), from the choice of bonds. In films with a metal, a harder search moved values by up to 0.4 eV (about half their size), and a large molecule's typical ones by far more."], "members": [{"member": "H₂", "note": "It's over 3 bonds. M and X stay bonded at 3 of them. A doubt at one of them: The path's own end is only 0.08 eV under its top, so the way on to the products' lowest form may pass higher. A doubt at one of them: The path's own end is only 0.01 eV under its top, so the way on to the products' lowest form may pass higher.", "r²SCAN+rVV10": 2.26, "r²SCAN": 2.39, "rev-vdW-DF2": 2.34, "PBE0-D3(BJ)": 2.11}, {"member": "NH₃", "note": "It's over 3 bonds. M and X stay bonded at 3 of them.", "r²SCAN+rVV10": 2.53, "r²SCAN": 2.91, "rev-vdW-DF2": 2.62, "PBE0-D3(BJ)": 2.6}, {"member": "H₂O", "note": "It's over 3 bonds. The potential found a path of this reaction's own at only 8 of 24 random bonds. M and X stay bonded at 1 of them. A doubt at one of them: With the gas taken from the path's start, the film relaxes to a form 1.60 eV over its first, so energies over the bare film may be too high by as much, and the barrier off by as much. A doubt at one of them: The path's stretches weren't all joined by saddles' own descents, so it may have a further hump.", "r²SCAN+rVV10": 1.91, "r²SCAN": 2.23, "rev-vdW-DF2": 2.06, "PBE0-D3(BJ)": 2.06}, {"member": "CH₃OH", "note": "It's over 2 bonds. The potential found a path of this reaction's own at only 11 of 24 random bonds. Of the 3 typical bonds studied, the molecule falls apart from a start with the bond already open at 1. M and X stay bonded at 2 of them. A doubt at one of them: The path's own end is only 0.03 eV under its top, so the way on to the products' lowest form may pass higher.", "r²SCAN+rVV10": 3.76, "r²SCAN": 4.37, "rev-vdW-DF2": 4.04, "PBE0-D3(BJ)": 3.75}, {"member": "HF", "note": "Of the 3 typical bonds studied, the molecule splits at another bond first at 3."}, {"member": "H₂S", "note": "Of the 3 typical bonds studied, the molecule falls apart with no barrier once it's put there at 2."}, {"member": "HCl", "note": "Of the 3 typical bonds studied, the molecule falls apart from a start with the bond already open at 1 and falls apart with no barrier once it's put there at 2."}, {"member": "HBr", "note": "Of the 3 typical bonds studied, the molecule falls apart from a start with the bond already open at 3."}], "agreement": {"margin": 0.1, "all methods": {"on_each_member's_sign": {"agree": 4, "disagree": 0}, "on_each_pair's_order": {"agree": 5, "disagree": 0, "too_close_to_tell": 1}}, "r²SCAN against r²SCAN+rVV10": {"on_each_member's_sign": {"agree": 4, "disagree": 0}, "on_each_pair's_order": {"agree": 6, "disagree": 0}, "mean_difference": 0.36, "mean_absolute_difference_as_percent_of_the_mean_size": 13.8, "mean_absolute_difference_in_changes_between_members_as_percent_of_their_mean_size": 25.8}, "rev-vdW-DF2 against r²SCAN+rVV10": {"on_each_member's_sign": {"agree": 4, "disagree": 0}, "on_each_pair's_order": {"agree": 6, "disagree": 0}, "mean_difference": 0.15, "mean_absolute_difference_as_percent_of_the_mean_size": 5.7, "mean_absolute_difference_in_changes_between_members_as_percent_of_their_mean_size": 11.3}, "PBE0-D3(BJ) against r²SCAN+rVV10": {"on_each_member's_sign": {"agree": 4, "disagree": 0}, "on_each_pair's_order": {"agree": 5, "disagree": 0, "too_close_to_tell": 1}, "mean_difference": 0.015, "mean_absolute_difference_as_percent_of_the_mean_size": 3.6, "mean_absolute_difference_in_changes_between_members_as_percent_of_their_mean_size": 16.8}}}, {"quantity": "a typical energy of reaction, in eV", "methods_and_checks": ["Plane-wave PAW DFT in VASP 6.6.1, at Γ, in periodic amorphous cells with no surface, which a learned potential quenched or annealed and DFT relaxed. The learned potential PET-MAD searched the bonds, and r²SCAN+rVV10 repeated a few. The other methods are single points at its structures. A molecule H–Y splits across a bond M–X, to give M–Y and X–H. It reacts, with no second one to help it, and energies have no zero-point term. A top is a path's highest saddle, and its barrier counts from the lowest minimum found before it, inside the film. A lowest value is among the few bonds that DFT repeated, and a typical one is a mean over about three near the potential's median. Energies over the free gas include the strain of making room in a cell of fixed volume, which a surface would spare, and which can outweigh the bonds' own energies in a dense film or for a large molecule. At a metal, Y usually ends among several cations, of which M is only one and needn't be the nearest, so a film's different bonds can give much the same products. In a silicate X may have no second Si, so that the reaction there cuts no bridge between two Si. These reactions missed our thin check against measurements: the lowest energies of reaction were about 1.1 eV (530%) too low, the measured ones lay between our lowest and typical ones, and one of three orders was wrong. In small molecules all four functionals put such tops about 0.2 eV (15%) under CCSD(T)'s, so their agreement doesn't bound the error. A typical value is also unsure by about 0.2 eV (11 to 27%), from the choice of bonds. In films with a metal, a harder search moved values by up to 0.4 eV (about half their size), and a large molecule's typical ones by far more."], "members": [{"member": "H₂", "note": "It's over 3 bonds. M and X stay bonded at 3 of them.", "r²SCAN+rVV10": 1.87, "r²SCAN": 2.0, "rev-vdW-DF2": 1.97, "PBE0-D3(BJ)": 1.69}, {"member": "NH₃", "note": "It's over 3 bonds. M and X stay bonded at 3 of them.", "r²SCAN+rVV10": 1.55, "r²SCAN": 1.93, "rev-vdW-DF2": 1.68, "PBE0-D3(BJ)": 1.58}, {"member": "H₂O", "note": "It's over 3 bonds. The potential found a path of this reaction's own at only 8 of 24 random bonds. M and X stay bonded at 1 of them. A doubt at one of them: With the gas taken from the path's start, the film relaxes to a form 1.60 eV over its first, so energies over the bare film may be too high by as much, and the barrier off by as much. ", "r²SCAN": 0.86, "rev-vdW-DF2": 0.82, "PBE0-D3(BJ)": 0.64}, {"member": "CH₃OH", "note": "It's over 3 bonds. The potential found a path of this reaction's own at only 11 of 24 random bonds. M and X stay bonded at 2 of them.", "r²SCAN+rVV10": 3.09, "r²SCAN": 3.69, "rev-vdW-DF2": 3.44, "PBE0-D3(BJ)": 3.04}, {"member": "HF", "note": "It's over 3 bonds. The potential found a path of this reaction's own at only 8 of 24 random bonds. M and X stay bonded at 2 of them.", "r²SCAN+rVV10": -0.24, "r²SCAN": -0.02, "rev-vdW-DF2": 0.14, "PBE0-D3(BJ)": -0.11}, {"member": "H₂S", "note": "It's over 3 bonds. The potential found a path of this reaction's own at only 9 of 24 random bonds. M and X stay bonded at 2 of them. A doubt at one of them: With the gas taken from the path's start, the film relaxes to a form 1.90 eV over its first, so energies over the bare film may be too high by as much. A doubt at one of them: With the gas taken from the path's start, the film relaxes to a form 0.27 eV over its first, so energies over the bare film may be too high by as much.", "r²SCAN+rVV10": 2.97, "r²SCAN": 3.46, "rev-vdW-DF2": 3.11, "PBE0-D3(BJ)": 2.66}, {"member": "HCl", "note": "It's over 3 bonds. The potential found a path of this reaction's own at only 13 of 24 random bonds. M and X stay bonded at 2 of them. A doubt at one of them: With the gas taken from the path's start, the film relaxes to a form 1.37 eV over its first, so energies over the bare film may be too high by as much.", "r²SCAN+rVV10": 1.65, "r²SCAN": 2.08, "rev-vdW-DF2": 1.83, "PBE0-D3(BJ)": 1.55}, {"member": "HBr", "note": "It's over 3 bonds. The potential found a path of this reaction's own at only 14 of 24 random bonds. A doubt at one of them: With the gas taken from the path's start, the film relaxes to a form 0.27 eV over its first, so energies over the bare film may be too high by as much. A doubt at one of them: With the gas taken from the path's start, the film relaxes to a form 0.28 eV over its first, so energies over the bare film may be too high by as much.", "r²SCAN+rVV10": 2.17, "r²SCAN": 2.67, "rev-vdW-DF2": 2.34, "PBE0-D3(BJ)": 1.93}]}]}